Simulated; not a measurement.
{"formula": "GaAl3P4", "space_group": "P-43m", "property": "a dopant's or impurity's charge states, levels and formation energy", "of": {"defect": "V on Al's site"}, "series": ["Guests on Al's site in GaAl3P4 (P-43m)", "V on Al's site in different crystals"], "results": {"r²SCAN": {"method": {"name": "r²SCAN supercell at one k-point, searched from several starting structures in PBEsol, corrected for its size, and set against HSE06's band edges, with the energies of the states that are stable or nearly so from a larger supercell of 96 atoms", "program": "VASP 6.6.1 for the supercells and the alignment of the band edges, and our DFT code for the host's permittivities, gap in HSE06 and competing phases, with our own scripts for the search, the relaxations and the size correction", "known_error": "As it's run here, against 45 measured levels of 3d metals on a site (19 in Si or Ge), this method was 0.21 eV off on average, or 17% of the gap (101% at worst), and mostly too high, where guessing mid-gap is 24% off. Any that it didn't find in the gap (8) count as at its edge. That missed our pass mark, since it often mistook the change from one guest to another. As it's run here, 30 levels of 3d metals were 0.19 eV from measured ones on average, or 22% of their mean depth, and mostly too high. Any that it didn't find in the gap (1) count as at its edge. The tests of the method as it's run here weren't blind: the calculation, and our rules for which values count, were refined after results on those cases had been seen, though nothing was fitted to them. With earlier builds and no larger supercell, a blind test passed our mark on 28 levels of Ti to Cu, nearly all in tetrahedral semiconductors, whose depths were 0.18 eV from measured ones on average (21% of the mean depth), though both in gaps of over 3.5 eV were 0.8 eV too high. Formation energies were checked only for 8 interstitial 3d metals in Si, and were 0.43 eV (16%) from measured ones on average, and mostly too low.", "formation_energies": "They are VASP's, all lowered by 0.04 eV, which is our DFT code's difference from it on single points at a charge of 0, each with its own elements. That is because VASP's PAW files here are lighter."}, "values": {"host_band_gap_in_HSE06_eV": 2.31, "stable_charges": [1, 0, -1], "transition_levels": [{"charges": "+1/0", "above_valence_band_eV": 0.36, "below_conduction_band_eV": 1.94}, {"charges": "0/-1", "above_valence_band_eV": 2.12, "below_conduction_band_eV": 0.19}], "formation_energy_with_fermi_level_at_valence_band_top_eV": {"+2": 1.25, "+1": 1.18, "0": 1.54, "-1": 3.66, "-2": 6.55}, "formation_energy_with_fermi_level_in_mid_gap_eV": 1.54, "growth_for_these_energies": {"favours_the_defect": "most", "chemical_potentials_from_elements_at_0_K_eV": {"V": -1.02, "Al": -0.67}, "in_equilibrium_with": ["solid AlP from the Materials Project", "solid VP from the Materials Project"]}, "unpaired_electrons": {"+1": 1, "0": 2, "-1": 3}, "capture_of_a_carrier": {"charge_before": 1, "captures": "electron", "zero_phonon_line_eV": 1.94, "relaxation_energy_eV": 0.17, "mean_phonon_energy_meV": 44, "huang_rhys_factor": 3.9, "classical_barrier_to_nonradiative_capture_eV": 4.49, "emission_peak_if_radiative_eV": 1.77, "emission_width_at_300_K_eV": 0.25}}, "bader_charges": {"method": "Bader's partition of r²SCAN's density in our DFT code, on VASP's structures and spins, in units of e. They are usually much smaller than formal charges.", "by_the_cell's_charge": {"+1": {"guest": 1.38, "atom_that_it_replaces": 2.21, "nearest_neighbours": [{"element": "P", "count": 4, "mean_charge": -1.55, "in_the_perfect_crystal": -1.89}]}, "0": {"guest": 1.32, "atom_that_it_replaces": 2.21, "nearest_neighbours": [{"element": "P", "count": 4, "mean_charge": -1.66, "in_the_perfect_crystal": -1.89}]}, "−1": {"guest": 1.19, "atom_that_it_replaces": 2.21, "nearest_neighbours": [{"element": "P", "count": 4, "mean_charge": -1.74, "in_the_perfect_crystal": -1.89}]}}}, "second_code": {"method": "Our DFT code repeated the stable states in r²SCAN as single points on VASP's structures and spins, with its own PAW files and its own energies of the elements. It then searched each for a lower electronic state, with the spin free and the atoms held. The structures, the band edges, any change in a larger supercell and any hydrogen-like estimate are taken from the first calculation, so those aren't checked.", "levels_above_valence_band": {"(+1/0)": {"VASP_eV": 0.36, "dft_eV": 0.37, "difference_as_percent_of_the_gap": 0.3}, "(0/−1)": {"VASP_eV": 2.12, "dft_eV": 2.11, "difference_as_percent_of_the_gap": -0.1}}, "formation_energy_from_the_elements_in_mid_gap": {"VASP_eV": 1.23, "dft_eV": 1.19, "difference_as_percent": -3.5}, "search_by_charge": {"+1": "It found no state more than 0.05 eV lower.", "0": "It found no state more than 0.05 eV lower.", "−1": "It found no state more than 0.05 eV lower."}}}, "HSE06": {"method": {"name": "HSE06 supercell at one k-point, with the atoms relaxed from where r²SCAN left them after a search in PBEsol, and corrected for its size, with r²SCAN's changes of energy in a larger supercell of 96 atoms", "program": "Our DFT code, after the semilocal runs in VASP 6.6.1, with our own scripts for the search, the relaxations and the size correction", "known_error": "As it's run here, against 45 measured levels of 3d metals on a site (19 in Si or Ge), this method was 0.18 eV off on average, or 16% of the gap (101% at worst), where guessing mid-gap is 24% off. Any that it didn't find in the gap (7) count as at its edge. That missed our pass mark, since it often mistook the change from one guest to another. As it's run here, 30 levels of 3d metals were 0.18 eV from measured ones on average, or 21% of their mean depth. Any that it didn't find in the gap (5) count as at its edge. The tests of the method as it's run here weren't blind: the calculation, and our rules for which values count, were refined after results on those cases had been seen, though nothing was fitted to them."}, "values": {"host_band_gap_eV": 2.31, "stable_charges": [1, 0, -1], "transition_levels": [{"charges": "+1/0", "above_valence_band_eV": 0.03, "below_conduction_band_eV": 2.28}, {"charges": "0/-1", "above_valence_band_eV": 1.96, "below_conduction_band_eV": 0.34}], "capture_of_a_carrier": {"charge_before": -1, "captures": "hole", "zero_phonon_line_eV": 1.96, "relaxation_energy_eV": 0.19, "mean_phonon_energy_meV": 40, "huang_rhys_factor": 4.6, "classical_barrier_to_nonradiative_capture_eV": 4.25, "emission_peak_if_radiative_eV": 1.78, "emission_width_at_300_K_eV": 0.25}}}, "DD-RSH-CAM": {"method": {"name": "DD-RSH-CAM supercell at one k-point, with the atoms relaxed from where r²SCAN left them after a search in PBEsol, and corrected for its size, with r²SCAN's changes of energy in a larger supercell of 96 atoms", "program": "Our DFT code, after the semilocal runs in VASP 6.6.1, with our own scripts for the search, the relaxations and the size correction", "known_error": "As it's run here, against 42 measured levels of 3d metals on a site (19 in Si or Ge), this method was 0.23 eV off on average, or 19% of the gap (89% at worst), where guessing mid-gap is 24% off. Any that it didn't find in the gap (7) count as at its edge. That missed our pass mark, since it often mistook the change from one guest to another. It gave no value for 3 more. As it's run here, 27 levels of 3d metals were 0.44 eV from measured ones on average, or 51% of their mean depth. We count that as a miss. Any that it didn't find in the gap (7) count as at its edge. It gave no value for 3 more, which may be the harder ones. The tests of the method as it's run here weren't blind: the calculation, and our rules for which values count, were refined after results on those cases had been seen, though nothing was fitted to them."}, "values": {"host_band_gap_eV": 2.46, "stable_charges": [0, -1], "transition_levels": [{"charges": "0/-1", "above_valence_band_eV": 1.93, "below_conduction_band_eV": 0.53}], "capture_of_a_carrier": {"charge_before": -1, "captures": "hole", "zero_phonon_line_eV": 1.93, "relaxation_energy_eV": 0.23, "mean_phonon_energy_meV": 39, "huang_rhys_factor": 5.9, "classical_barrier_to_nonradiative_capture_eV": 3.14, "emission_peak_if_radiative_eV": 1.7, "emission_width_at_300_K_eV": 0.28}}}}, "agreement": "The functionals r²SCAN, HSE06 and DD-RSH-CAM agree that this defect can turn negative (an acceptor level), but not on whether it can also turn positive (a donor level): in r²SCAN and HSE06 it is stable at a charge of +1, 0 and −1; in DD-RSH-CAM at 0 and −1. A level counts here however deep it is, and needn't dope the crystal. Of the levels that can be compared, (+1/0) differs most: r²SCAN and HSE06 put it 16% and 1% of the way up their gaps, and differ by 15% of the gap. These results aren't independent: the hybrids start from r²SCAN's structures and spins, or from each other's, and try no other charge, and r²SCAN takes HSE06's band edges.", "formation_energy_from_the_elements_in_mid_gap": {"about": "The guest comes from its element at 0 K, and any atom that it replaces returns to its own, so no compound limits their chemical potentials. The Fermi level is in the middle of HSE06's gap, and each method has its own lowest charge there. The elements have r²SCAN's structures and magnetic orders in each method, but for weak moments and moves worth under 0.05 eV, and any change that r²SCAN found in a larger supercell is added in each. Unless it's noted otherwise, the r²SCAN and rev-vdW-DF2 values are VASP's, shifted by our DFT code's difference from it on single points in r²SCAN. The HSE06 value comes from the same code and supercells as its levels, with no dispersion forces. The rev-vdW-DF2 value comes from single points in VASP on r²SCAN's structures and spins, at each charge within 0.5 eV of the lowest in r²SCAN. HSE06's and rev-vdW-DF2's formation energies haven't been checked against measurements. HSE06's value rests on elemental V, and a hybrid is poorly suited to a metal with partly filled d bands.", "r²SCAN": {"program": "VASP, shifted towards our DFT code", "charge": 0, "energy_eV": 1.19}, "HSE06": {"program": "our DFT code", "charge": 0, "energy_eV": 0.64, "by_charge_with_fermi_level_at_valence_band_top_eV": {"+1": 0.62, "0": 0.64, "−1": 2.6}}, "rev-vdW-DF2": {"program": "VASP, shifted towards our DFT code", "charge": 0, "energy_eV": 1.74}, "agreement": {"on_the_sign": "they agree", "spread_eV": 1.1, "spread_as_percent_of_the_mean_size": 92}}, "explaining_quantities": {"about": "These are for the first supercell, and the charges that came out stable, except those whose energy is only an estimate. Each functional relaxes from the last one's structure, and stops once it's predicted to gain under 8 meV more (16 in r²SCAN, after its first step), so distances may be a few hundredths of an Å off its own minimum, or still the last one's. One k-point can split bonds that should be equal, by as much as 6% for a soft centre in a narrow gap, and so a splitting of that size doesn't show a real distortion. A guest's move off its site may be false too. Orbitals are Kohn–Sham ones at the supercell's one k-point, which misses the band edges, and count from that functional's own valence-band top with no correction for the cell's charge, so they aren't transition levels. The nearest atoms needn't all be bonded.", "host_band_edges_on_r²SCAN's_structure_with_the_mean_potentials_aligned": {"r²SCAN": {"valence_band_top_eV": 0.0, "conduction_band_bottom_eV": 1.94}, "HSE06": {"valence_band_top_eV": -0.29, "conduction_band_bottom_eV": 2.02}}, "host_static_permittivity_in_r²SCAN_principal_values": [10.0, 10.0, 10.0], "r²SCAN": {"moments_and_shares": "within VASP's atomic spheres", "nearest_atoms_of_the_replaced_atom_Å": {"P": [2.37, 2.37, 2.37, 2.37]}, "by_charge": {"+1": {"nearest_atoms_Å": {"P": [2.34, 2.35, 2.35, 2.35]}, "guest_off_its_site_Å": 0.01, "largest_move_of_a_host_atom_Å": 0.05, "the_cell's_moment_μB": 1, "moment_on_the_guest_μB": 1.14, "highest_filled_orbital": {"eV": -0.18, "percent_on_the_guest": 70}, "lowest_empty_orbital": {"eV": 0.34, "percent_on_the_guest": 83}}, "0": {"nearest_atoms_Å": {"P": [2.39, 2.39, 2.39, 2.39]}, "guest_off_its_site_Å": 0.01, "largest_move_of_a_host_atom_Å": 0.03, "the_cell's_moment_μB": 2, "moment_on_the_guest_μB": 1.87, "highest_filled_orbital": {"eV": 0.14, "percent_on_the_guest": 81}, "lowest_empty_orbital": {"eV": 1.7, "percent_on_the_guest": 76}}, "-1": {"nearest_atoms_Å": {"P": [2.41, 2.41, 2.42, 2.42]}, "guest_off_its_site_Å": 0.11, "largest_move_of_a_host_atom_Å": 0.13, "the_cell's_moment_μB": 3, "moment_on_the_guest_μB": 2.31, "highest_filled_orbital": {"eV": 1.59, "percent_on_the_guest": 76}, "lowest_empty_orbital": {"eV": 2.27, "percent_on_the_guest": 60}}}}, "HSE06": {"moments_and_shares": "Hirshfeld's and Voronoi's, in our DFT code", "nearest_atoms_of_the_replaced_atom_Å": {"P": [2.37, 2.37, 2.37, 2.37]}, "by_charge": {"+1": {"no_atom_moved_in_this_functional": true, "nearest_atoms_Å": {"P": [2.34, 2.35, 2.35, 2.35]}, "guest_off_its_site_Å": 0.01, "largest_move_of_a_host_atom_Å": 0.05, "the_cell's_moment_μB": 1, "moment_on_the_guest_μB": 1.2, "highest_filled_orbital": {"eV": -0.56, "percent_on_the_guest": 7}, "lowest_empty_orbital": {"eV": 1.12, "percent_on_the_guest": 68}}, "0": {"no_atom_moved_in_this_functional": true, "nearest_atoms_Å": {"P": [2.39, 2.39, 2.39, 2.39]}, "guest_off_its_site_Å": 0.01, "largest_move_of_a_host_atom_Å": 0.03, "the_cell's_moment_μB": 2, "moment_on_the_guest_μB": 1.94, "highest_filled_orbital": {"eV": -0.43, "percent_on_the_guest": 19}, "lowest_empty_orbital": {"eV": 2.27, "percent_on_the_guest": 45}}, "-1": {"nearest_atoms_Å": {"P": [2.42, 2.42, 2.44, 2.44]}, "guest_off_its_site_Å": 0.1, "largest_move_of_a_host_atom_Å": 0.14, "the_cell's_moment_μB": 3, "moment_on_the_guest_μB": 2.53, "highest_filled_orbital": {"eV": 1.25, "percent_on_the_guest": 51}, "lowest_empty_orbital": {"eV": 2.76, "percent_on_the_guest": 12}}}}, "DD-RSH-CAM": {"moments_and_shares": "Hirshfeld's and Voronoi's, in our DFT code", "nearest_atoms_of_the_replaced_atom_Å": {"P": [2.37, 2.37, 2.37, 2.37]}, "by_charge": {"0": {"nearest_atoms_Å": {"P": [2.41, 2.41, 2.41, 2.41]}, "guest_off_its_site_Å": 0.01, "largest_move_of_a_host_atom_Å": 0.05, "the_cell's_moment_μB": 2, "moment_on_the_guest_μB": 2.0, "highest_filled_orbital": {"eV": -0.53, "percent_on_the_guest": 3}, "lowest_empty_orbital": {"eV": 2.57, "percent_on_the_guest": 39}}, "-1": {"nearest_atoms_Å": {"P": [2.45, 2.45, 2.47, 2.47]}, "guest_off_its_site_Å": 0.12, "largest_move_of_a_host_atom_Å": 0.18, "the_cell's_moment_μB": 3, "moment_on_the_guest_μB": 2.64, "highest_filled_orbital": {"eV": 0.81, "percent_on_the_guest": 42}, "lowest_empty_orbital": {"eV": 2.97, "percent_on_the_guest": 5}}}}}, "structure": {"host": {"relaxed_in": "r²SCAN", "relaxed_by": "our DFT code", "cell": {"a": 5.473}, "sites": [["Ga", "1a", 0, 0, 0], ["Al", "3c", 0, 0.5, 0.5], ["P", "4e", 0.2502, 0.2502, 0.2502]], "starting_structure": "an ordered model of a disordered alloy, made by putting other elements into a structure from the Materials Project or the Crystallography Open Database and relaxing it with the learned potential PET-OMat"}, "defect_in_r²SCAN": {"supercell_vectors_Å": [[-5.473, -5.473, 5.473], [-5.473, 5.473, 5.473], [-5.473, 0.0, -10.945]], "the_16_nearest_atoms_from_the_guest_by_charge_Å": {"+1": [["P", 1.34, 1.37, 1.35], ["P", -1.33, 1.37, -1.36], ["P", 1.33, -1.39, -1.35], ["P", -1.33, -1.39, 1.34], ["Al", -2.73, 0.02, 2.73], ["Al", 2.74, -0.03, 2.73], ["Al", -2.74, -0.03, -2.74], ["Al", 2.74, 0.02, -2.74], ["Al", -2.75, 2.74, 0.02], ["Al", -2.74, -2.76, -0.04], ["Al", 2.75, -2.75, 0.03], ["Al", 2.76, 2.74, -0.03], ["Ga", -0.02, 2.75, 2.76], ["Ga", 0.04, -2.77, 2.75], ["Ga", 0.03, 2.75, -2.77], ["Ga", -0.03, -2.76, -2.76]], "0": [["P", 1.39, 1.38, 1.37], ["P", -1.38, 1.38, -1.38], ["P", 1.38, -1.38, -1.38], ["P", -1.38, -1.39, 1.38], ["Al", -2.74, 0.0, 2.74], ["Ga", 0.0, 2.74, 2.74], ["Al", -2.74, -2.74, -0.01], ["Ga", 0.01, 2.74, -2.75], ["Al", -2.74, 2.75, 0.0], ["Al", -2.74, -0.01, -2.75], ["Al", 2.75, -0.01, 2.74], ["Al", 2.75, -2.74, 0.0], ["Al", 2.74, 0.0, -2.75], ["Ga", 0.01, -2.75, 2.74], ["Al", 2.75, 2.75, -0.01], ["Ga", 0.0, -2.75, -2.75]], "-1": [["P", -1.46, -1.3, 1.42], ["P", 1.45, -1.27, -1.45], ["P", 1.39, 1.48, 1.32], ["P", -1.36, 1.47, -1.37], ["Ga", 0.0, -2.63, 2.71], ["Ga", 0.02, -2.62, -2.75], ["Al", -2.75, -2.64, 0.0], ["Al", 2.77, -2.63, -0.05], ["Al", 2.74, 0.13, 2.7], ["Al", -2.72, 0.14, -2.74], ["Al", -2.76, 0.1, 2.74], ["Ga", 0.04, 2.83, 2.69], ["Al", -2.72, 2.84, -0.04], ["Al", 2.78, 0.1, -2.78], ["Ga", -0.02, 2.83, -2.74], ["Al", 2.75, 2.84, -0.01]]}}}, "notes": {"on all the methods": ["Charges from +2 to −2 were calculated, in a supercell of 48 atoms whose images lie 9.5 Å apart. There, at one mean-value k-point, away from Γ, VASP relaxed 39 defect structures with PBEsol, and then, with r²SCAN, the best at each charge that the defect held. A relaxation stops, often at its first step in the second functional, once it is predicted to gain under 4 meV more in the first or 8 meV in the second (16 after its first step), and that gain is counted. One that runs out of steps may have up to 50 meV left. The size correction (after Kumagai and Oba) uses a static permittivity of 10.0. Of the structures in PBEsol, 16 began from random distortions, at charges of +2, +1, 0 and −1. Where PBEsol left other forms near the best there, the lowest few were relaxed in r²SCAN too. That stage found no clearly lower state that is counted.", "Only the nearest neighbours are listed, so longer bonds may be left out.", "Every value leaves out spin–orbit coupling, which in r²SCAN narrows the host's gap by 0.02 eV (1%).", "The host was relaxed with its symmetry kept. On a coarser k-mesh that both codes took, VASP's gap with the supercell's PAW files differs from our DFT code's in HSE06 by +0.003 eV (+0.1%), and in DD-RSH-CAM by +0.009 eV (+0.4%).", "DD-RSH-CAM's share of exact exchange comes from the electronic permittivity in r²SCAN, and wasn't made self-consistent. Fitted to the screening in the random-phase approximation on r²SCAN's bands, its inverse range is 1.24 Å⁻¹.", "The search can still miss a lower structure. In 91 settled defects of a random sample, twelve further random starting structures at each charge that they held lowered the least energy at some Fermi level by over 0.1 eV in 11, in r²SCAN's first supercell. The median of those falls was 0.4 eV (17% of the gap), and the largest 1.9 eV. Counting unstable charges too, 27 of 424 states fell by over 0.1 eV. This record's values include no such further random structures.", "To scale any error here, 0.1 eV is 4.3% of this crystal's gap in HSE06. The tests and other runs of ours that the methods' notes cite mostly used earlier builds of the programs."], "on r²SCAN": ["Aligned by the mean electrostatic potential, HSE06's valence-band top lies 0.29 eV below r²SCAN's, and its conduction-band bottom 0.08 eV above r²SCAN's, whose gap is 1.94 eV with the supercell's settings. Unless it is said below, a deep level stays put while those edges move, so its depth changes by that edge's shift.", "With r²SCAN, VASP also relaxed the states that are stable or nearly so in a larger supercell, of 96 atoms whose images lie 13.4 Å apart, and corrected them likewise. That changed their energies by −0.12 eV at +2, −0.07 eV at +1, −0.03 eV at 0 and +0.02 eV at −1. The results include those changes, while the structures and the relaxation that follows a capture are the first cell's. Any other charge takes the change of the nearest one that was repeated. Counting from the valence-band top, the first cell alone gave (+1/0) at 0.32 eV; (0/−1) at 2.07 eV.", "At a charge of +1, with one unpaired electron and 82% of the atoms' spin on one V, it has 4 P at 2.35 Å, where Al had 4 P at 2.37 Å. At a charge of 0, with two unpaired electrons and 88% of the atoms' spin on one V, it has 4 P at 2.39 Å, where Al had 4 P at 2.37 Å. At a charge of −1, with three unpaired electrons and 88% of the atoms' spin on one V, it has 4 P at 2.42 Å, where Al had 4 P at 2.37 Å.", "These energies put the crystal 3 meV per atom above its competing phases of other formulas, which is within the functional's error, so it is taken as level with them, which narrows the chemical potentials' range or fixes them.", "At a charge of +1 the defect can capture an electron from the conduction-band bottom, which frees 1.94 eV. The atoms then move, by 1.0 amu^½ Å in mass-weighted distance, and give 0.17 eV to phonons, so the emission peaks at 1.77 eV. Of that relaxation, 0.05 eV is the correction for the cell's size, mostly for the ions' polarisation beyond it. The motion and its forces are only those within the cell. By the forces that set off that motion, the phonons' mean energy is 44 meV, and so the Huang–Rhys factor is 3.9. That makes the band 0.21 eV wide at half its height in the cold, and 0.25 eV at 300 K. The two states' parabolas cross 4.5 eV up, which is the classical barrier to capture without light. Any error in HSE06's gap passes into these energies. Stiff modes rule the phonons' mean energy, so the Huang–Rhys factor is a lower bound. This isn't the light of a transition within V's own d or f shells, which wasn't calculated. In our tests of an earlier version of this method in GaN, emission peaks were 0.15 to 0.9 eV too low, or 4 to 26% of its gap.", "Where V has a partly filled d or f shell, its levels are less sure, since r²SCAN misplaces such a shell.", "The chemical potentials rest on energies at 0 K in r²SCAN, by our DFT code, of the elements, the host and any competing phases, each relaxed within its symmetry and searched for lower magnetic states in small cells. Those phases were picked from lists of known and predicted crystals by earlier calculations and learned potentials' estimates, so one may have been missed. Unmeasured cells that seem to be only the host with a little of the guest weren't counted.", "The formation energy depends only on the difference between the two chemical potentials, and other pairs may give the same."], "on HSE06": ["Our DFT code then relaxed the perfect cell and five of the defect's structures in HSE06, on the same lattice. The perfect cell's atoms hardly moved. The valence-band top and the gap of 2.31 eV are HSE06's by our DFT code for the crystal's own cell, whose atoms were relaxed likewise, but on a k-mesh and with its symmetry kept. That hardly changed the gap.", "At each structure's end our DFT code searched for a lower electronic state, with the net spin free. The atoms were held in that search, so it can miss a state that is lower only once they have moved. For the states that count it found none more than 0.03 eV lower.", "With r²SCAN, VASP also relaxed the states that are stable or nearly so in a larger supercell, of 96 atoms whose images lie 13.4 Å apart, and corrected them likewise. That changed their energies by −0.12 eV at +2, −0.07 eV at +1, −0.03 eV at 0 and +0.02 eV at −1. HSE06 wasn't run in that cell, and its energies at those charges are given the same changes. Any other charge takes the change of the nearest one that was repeated.", "As the Fermi level rises through the gap, the defect's charge goes from +1 to 0, then −1. (+1/0) lies 0.03 eV above the valence-band top and 2.28 eV below the conduction-band bottom. (0/−1) lies 1.96 eV above the valence-band top and 0.34 eV below the conduction-band bottom.", "Counting from the valence-band top, the study from r²SCAN's energies, in the same gap, has (+1/0) at 0.36 eV; (0/−1) at 2.12 eV.", "At a charge of +1, with one unpaired electron and 83% of the atoms' spin on one V, it has 4 P at 2.35 Å, where Al had 4 P at 2.37 Å. At a charge of 0, with two unpaired electrons and 96% of the atoms' spin on one V, it has 4 P at 2.39 Å, where Al had 4 P at 2.37 Å. At a charge of −1, with three unpaired electrons and 84% of the atoms' spin on one V, it has 4 P at 2.43 Å, where Al had 4 P at 2.37 Å.", "The defect's own relaxation in HSE06 gained 0.01 eV at +2, 0.00 eV at +1, 0.00 eV at 0, 0.01 eV at −1 and 0.01 eV at −2.", "At a charge of −1 the defect can capture a hole from the valence-band top, which frees 1.96 eV. The atoms then move, by 1.5 amu^½ Å in mass-weighted distance, and give 0.19 eV to phonons, so the emission peaks at 1.78 eV. Of that relaxation, 0.05 eV is the correction for the cell's size, mostly for the ions' polarisation beyond it. The motion and its forces are only those within the cell. By the forces that set off that motion, the phonons' mean energy is 40 meV, and so the Huang–Rhys factor is 4.6. That makes the band 0.20 eV wide at half its height in the cold, and 0.25 eV at 300 K. The two states' parabolas cross 4.3 eV up, which is the classical barrier to capture without light. Any error in HSE06's gap passes into these energies. Stiff modes rule the phonons' mean energy, so the Huang–Rhys factor is a lower bound. This isn't the light of a transition within V's own d or f shells, which wasn't calculated. This hybrid's light, as it's calculated here, wasn't checked against measurement.", "Where V has a partly filled d or f shell, its levels are less sure, since its starting structures and spins come from semilocal functionals, and a hybrid too can misplace such a shell.", "The level (+1/0) lies so near the valence-band top that the charge +1 may not be stable."], "on DD-RSH-CAM": ["Our DFT code then relaxed the perfect cell and five of the defect's structures in DD-RSH-CAM, on the same lattice. The perfect cell's atoms moved by up to 0.01 Å, which gained 0.01 eV, and the defect's structures were given the same moves beforehand. The valence-band top and the gap of 2.46 eV are DD-RSH-CAM's by our DFT code for the crystal's own cell, whose atoms were relaxed likewise, but on a k-mesh and with its symmetry kept. That widened the gap by 0.01 eV. DD-RSH-CAM's share of exact exchange falls from 100% at short range to 13% at long range, which is the inverse of the crystal's electronic permittivity, and is half way between at 0.4 Å.", "At each structure's end our DFT code searched for a lower electronic state, with the net spin free. The atoms were held in that search, so it can miss a state that is lower only once they have moved. For the states that count it found none more than 0.03 eV lower.", "With r²SCAN, VASP also relaxed the states that are stable or nearly so in a larger supercell, of 96 atoms whose images lie 13.4 Å apart, and corrected them likewise. That changed their energies by −0.12 eV at +2, −0.07 eV at +1, −0.03 eV at 0 and +0.02 eV at −1. DD-RSH-CAM wasn't run in that cell, and its energies at those charges are given the same changes. Any other charge takes the change of the nearest one that was repeated.", "As the Fermi level rises through the gap, the defect's charge goes from 0 to −1. (0/−1) lies 1.93 eV above the valence-band top and 0.53 eV below the conduction-band bottom. No positive state was found to be stable in the gap (though the crossing (+1/0) lies only 0.31 eV inside the valence band).", "Counting from the valence-band top, the study from r²SCAN's energies, in HSE06's gap of 2.3 eV, has (+1/0) at 0.36 eV; (0/−1) at 2.12 eV. That puts (+1/0) 1.94 eV and (0/−1) 0.19 eV below HSE06's conduction-band bottom.", "At a charge of 0, with two unpaired electrons and 96% of the atoms' spin on one V, it has 4 P at 2.41 Å, where Al had 4 P at 2.37 Å. At a charge of −1, with three unpaired electrons and 88% of the atoms' spin on one V, it has 4 P at 2.46 Å, where Al had 4 P at 2.37 Å.", "In DD-RSH-CAM some of the charge is in a band at a charge of −2, so that state is left out.", "The defect's own relaxation in DD-RSH-CAM gained 0.01 eV at +2, 0.01 eV at +1, 0.01 eV at 0 and 0.05 eV at −1.", "At a charge of −1 the defect can capture a hole from the valence-band top, which frees 1.93 eV. The atoms then move, by 1.6 amu^½ Å in mass-weighted distance, and give 0.23 eV to phonons, so the emission peaks at 1.70 eV. Of that relaxation, 0.05 eV is the correction for the cell's size, mostly for the ions' polarisation beyond it. The motion and its forces are only those within the cell. By the forces that set off that motion, the phonons' mean energy is 39 meV, and so the Huang–Rhys factor is 5.9. That makes the band 0.22 eV wide at half its height in the cold, and 0.28 eV at 300 K. The two states' parabolas cross 3.1 eV up, which is the classical barrier to capture without light. Any error in DD-RSH-CAM's gap passes into these energies. Stiff modes rule the phonons' mean energy, so the Huang–Rhys factor is a lower bound. This isn't the light of a transition within V's own d or f shells, which wasn't calculated. This hybrid's light, as it's calculated here, wasn't checked against measurement.", "Where V has a partly filled d or f shell, its levels are less sure, since its starting structures and spins come from semilocal functionals, and a hybrid too can misplace such a shell."]}, "run_times": ["HSE06 single point, with a search for lower states, in our DFT code, 2 runs (48 atoms): 78 to 488 s each on 8 vCPUs (AMD EPYC, Intel Xeon).", "HSE06 relaxation, with a search for lower states, in our DFT code, 6 runs (48 atoms): 37 to 1,177 s each on 8 vCPUs (AMD EPYC, Intel Xeon).", "HSE06 band edges of the host in our DFT code, 2 runs (8 atoms): 6 to 11 s each on 16 vCPUs (AMD EPYC, Intel Xeon).", "HSE06 relaxation of the host's own cell in our DFT code (8 atoms): 13 s on 8 vCPUs (AMD EPYC).", "DD-RSH-CAM single point, with a search for lower states, in our DFT code, 2 runs (48 atoms): 105 to 422 s each on 8 vCPUs (AMD EPYC, Intel Xeon).", "DD-RSH-CAM relaxation, with a search for lower states, in our DFT code, 6 runs (48 atoms): 64 to 2,190 s each on 8 vCPUs (AMD EPYC, Intel Xeon).", "DD-RSH-CAM band edges of the host in our DFT code, 2 runs (8 atoms): 10 to 30 s each on 16 vCPUs (AMD EPYC, Intel Xeon).", "DD-RSH-CAM relaxation of the host's own cell in our DFT code (8 atoms): 17 s on 8 vCPUs (AMD EPYC).", "HSE06 single point of a reference in our DFT code, 2 runs (1 atoms): 7 to 14 s each on 8 vCPUs (AMD EPYC).", "r²SCAN single point, with a search for lower states, in our DFT code, 4 runs (48 atoms): 34 to 147 s each on 8 vCPUs (Intel Xeon).", "r²SCAN single point of a reference in our DFT code, 2 runs (1 atoms): 2 to 3 s each on 8 vCPUs (AMD EPYC)."]}